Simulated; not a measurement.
{"title": "InCH₃(g) + NH₂* → NH(InH(CH₃))*, at a surface Al atom on otherwise H-covered AlN(0001)", "sort": "insertion in a surface bond", "process": "epitaxy on AlN from the vapour, or its doping, pretreatment or contamination", "equation": "InCH₃(g) + NH₂* → NH(InH(CH₃))*", "surface": "H-covered AlN(0001): the face that ends in Al. Three top atoms in four bear H, except at the reacting site. The site is two neighbouring top atoms (Al and Al), of which the first bears NH₂ and the second H. The step takes place at the first of those two atoms. In the equation, * marks a group on the surface.", "molecules": ["monomethylindium"], "series": [{"series": "insertion in a surface bond, as the reaction changes (crystal: AlN; face: (0001); cover of the other sites: H; other atom's group: H; at a surface Al atom, with one top atom in four uncovered)", "what_changes": "the reaction", "here": "InCH₃(g) + NH₂* → NH(InH(CH₃))*"}, {"series": "insertion in a surface bond, as the crystal changes (reaction: InCH₃(g) + NH₂* → NH(InH(CH₃))*; face: (0001); cover of the other sites: H; other atom's group: H)", "what_changes": "the crystal", "here": "AlN, at a surface Al atom, with one top atom in four uncovered"}], "method": {"slab": "The slab has 8 atomic layers, and was built at the bulk's r²SCAN+rVV10 lattice constants. Its lowest two layers are held, as is the underside's ending of H on three dangling bonds in four and BF₃ on the fourth. The top's reconstruction and cover were chosen, and weren't tested against others. For this record DFT relaxed all but the 45 held atoms of the slab's 128 (Al₄₈B₃N₄₉H₁₉F₉), in a periodic cell of 10.75 by 10.75 Å at 120° (1.00 nm²) that is 27.5 Å high.", "dft": "Plane-wave PAW DFT in our DFT code, with a cutoff of 570 eV (around which the plane waves fade out), a 2×2 mesh of k-points shifted from Γ by 0.5 and 0.5 of a step, Gaussian smearing of 0.02 eV and a dipole correction. Each gas is one molecule in a box, at the same cutoff. Structures were converged on r²SCAN+rVV10's own forces, to 0.03 eV/Å unless a doubt says otherwise, by our optimiser, in which a learned potential only chooses the next point. Each energy is then a single point with a search for lower electronic states, magnetic ones included. The values in HSE06-D3(BJ), rev-vdW-DF2 and RPBE are such single points on r²SCAN+rVV10's structures, and not those methods' own minima or saddles. RPBE has no dispersion term, so can put a state that dispersion binds, as it does a large adsorbed molecule, far too high.", "search": "Paths were searched with the potential PET-MAD (PET-MAD-S 1.6, learned from r²SCAN without spin), with D3(BJ) added. From 2 choices of reacting atoms it relaxed 112 poses with the bonds half made, tried to climb from 22 of them to saddles, and drove the bonds from 26 other starts, and found 15 paths, repeats included. 2 of the lowest paths were then tried in DFT. The record gives one that runs downhill from the gas if there is one, and otherwise the lowest, preferring those without side reactions. Each saddle has a negative curvature in DFT, and was followed down on both sides. A lower path, or another reaction altogether, may exist. Any barrier between the gas and the path's start wasn't searched for in DFT.", "zero_point_terms": "They are harmonic, from the vibrations of 10 atoms at and around the reacting bonds, with all the others held. Each is for r²SCAN+rVV10's own states, and needn't suit a method whose value is between others.", "warnings": "The optimiser's points go through the program's interface for dynamics, which can warn of a trajectory's energy whenever the search jumps to an unrelated structure. A real change of electronic state at a given structure shows against its single point, and is then listed as a doubt."}, "known_errors": ["This sort of step hasn't been checked against measurements. Where 17 of our saddles' energies from the gas were set against experiments, mostly for small molecules on silicon and metals, r²SCAN+rVV10 was off by 0.38 eV on average (70% of their mean size), and too low in 16. On the same structures the error was 0.30 eV (55%) in rev-vdW-DF2, 0.28 eV (51%) in RPBE.", "In 94 random steps of this kind, a second search with two to four times the tries found a path more than 0.1 eV lower, or one with no barrier, in 6, where barriers averaged 1.0 eV. Six slower ones hadn't ended, and neither search can find a mechanism that wasn't among its routes.", "On our structures, mostly of non-metals, VASP's single points repeated 133 of r²SCAN+rVV10's barriers to 0.008 eV on average (1% of their mean size), and 159 reaction energies to 0.012 eV (1%). A finer k-mesh moved such values by under 0.01 eV on average (under 1%), and by 0.17 eV at most.", "Energies are electronic ones, extrapolated to no smearing, with no zero-point, thermal or entropy terms and no spin–orbit coupling. They hold for this slab and coverage, and the slab's size wasn't varied for this case."], "doubts": ["Some of these results are doubtful; see the notes after them."], "reacting_bonds": {"site_and_mechanism": "the In atom enters the N–H bond", "bonds_to_form": ["In129–N126", "In129–H127"], "bonds_to_break": ["N126–H127"]}, "outcome": "Two saddles were found on the path.", "values": [{"quantity": "barrier", "definition": "The energy of saddle 1 less that of the adsorbed complex. The path itself starts 2.02 eV above the latter, and no barrier between those two was calculated. The barrier leaves out saddle 2, since intermediate 1 already has the bonding of the path's end, but for which of some like atoms is which.", "eV": {"r²SCAN+rVV10": 2.95, "HSE06-D3(BJ)": 3.1, "rev-vdW-DF2": 2.84, "RPBE": 2.89}, "agreement": "The slab's 3 methods with dispersion span 0.26 eV, or 9% of r²SCAN+rVV10's value.", "zero_point_term_to_add_eV": {"r²SCAN+rVV10": -0.19}}, {"quantity": "saddle's energy from the gas", "definition": "The energy of saddle 1 less that of the reactants apart. It's negative where the saddle lies below the gas's level.", "eV": {"r²SCAN+rVV10": 0.39, "HSE06-D3(BJ)": 0.42, "rev-vdW-DF2": 0.63, "RPBE": 1.21}, "agreement": "The slab's 3 methods with dispersion agree on the sign, and span 0.24 eV, or 62% of r²SCAN+rVV10's value. RPBE, without dispersion, has the same sign as r²SCAN+rVV10.", "zero_point_term_to_add_eV": {"r²SCAN+rVV10": -0.11}}, {"quantity": "reverse barrier", "definition": "The energy of saddle 1 less that of the path's end. It's the largest such rise on the way back from the path's end.", "eV": {"r²SCAN+rVV10": 1.91, "HSE06-D3(BJ)": 1.93, "rev-vdW-DF2": 1.73, "RPBE": 1.75}, "agreement": "The slab's 3 methods with dispersion span 0.20 eV, or 10% of r²SCAN+rVV10's value.", "zero_point_term_to_add_eV": {"r²SCAN+rVV10": -0.06}}, {"quantity": "adsorption energy", "definition": "The energy of the adsorbed complex less that of the reactants apart. It's negative where the gas binds, before it reacts. Only places near the reacting sites were searched.", "eV": {"r²SCAN+rVV10": -2.56, "HSE06-D3(BJ)": -2.68, "rev-vdW-DF2": -2.22, "RPBE": -1.68}, "agreement": "The slab's 3 methods with dispersion agree on the sign, and span 0.46 eV, or 18% of r²SCAN+rVV10's value. RPBE, without dispersion, has the same sign as r²SCAN+rVV10.", "zero_point_term_to_add_eV": {"r²SCAN+rVV10": 0.08}}, {"quantity": "reaction energy", "definition": "The energy of the path's end less that of the reactants apart. It's negative where the step releases energy. The product is the minimum in which this path ends, and may not be the lowest.", "eV": {"r²SCAN+rVV10": -1.53, "HSE06-D3(BJ)": -1.51, "rev-vdW-DF2": -1.1, "RPBE": -0.54}, "agreement": "The slab's 3 methods with dispersion agree on the sign, and span 0.43 eV, or 28% of r²SCAN+rVV10's value. RPBE, without dispersion, has the same sign as r²SCAN+rVV10.", "zero_point_term_to_add_eV": {"r²SCAN+rVV10": -0.05}}], "rate_constants": {"about": "log₁₀ of rates in s⁻¹ over one saddle at one site, by harmonic transition-state theory. Each takes its method's energies, and r²SCAN+rVV10's quantum vibrations of the atoms that the zero-point terms cover, with those under 50 cm⁻¹ raised to that. The spread is that of the methods with dispersion. It isn't the whole error, since tunnelling, other paths, anharmonic motion and the other atoms' entropy are left out. None is given where a barrier is too low for the theory, or from a molecule that the method binds by under 3kT. They haven't been checked against measurements, and aren't rates of growth or etching.", "tables": [{"of": "From the gas over saddle 1. It's for a free site and an ideal gas at 1 Torr, and holds while adsorbed molecules mostly desorb again. None is given where they would mostly fill the site.", "rates": [{"celsius": 1100, "log10_per_second": {"r²SCAN+rVV10": 1.1, "HSE06-D3(BJ)": 1.0, "rev-vdW-DF2": 0.2, "RPBE": -1.9}, "spread_in_decades": 0.9}, {"celsius": 1350, "log10_per_second": {"r²SCAN+rVV10": 1.4, "HSE06-D3(BJ)": 1.3, "rev-vdW-DF2": 0.7, "RPBE": -1.2}, "spread_in_decades": 0.7}, {"celsius": 1600, "log10_per_second": {"r²SCAN+rVV10": 1.7, "HSE06-D3(BJ)": 1.6, "rev-vdW-DF2": 1.0, "RPBE": -0.6}, "spread_in_decades": 0.7}]}, {"of": "From the adsorbed complex over saddle 1. The molecule can desorb instead, so this doesn't rank gases by how readily they react.", "rates": [{"celsius": 1100, "log10_per_second": {"r²SCAN+rVV10": 2.7, "HSE06-D3(BJ)": 2.2, "rev-vdW-DF2": 3.1, "RPBE": 2.9}, "spread_in_decades": 0.9}, {"celsius": 1350, "log10_per_second": {"r²SCAN+rVV10": 4.3, "HSE06-D3(BJ)": 3.9, "rev-vdW-DF2": 4.6, "RPBE": 4.5}, "spread_in_decades": 0.7}, {"celsius": 1600, "log10_per_second": {"r²SCAN+rVV10": 5.5, "HSE06-D3(BJ)": 5.1, "rev-vdW-DF2": 5.8, "RPBE": 5.7}, "spread_in_decades": 0.7}]}, {"of": "Backwards from the path's end over saddle 1.", "rates": [{"celsius": 1100, "log10_per_second": {"r²SCAN+rVV10": 6.0, "HSE06-D3(BJ)": 5.9, "rev-vdW-DF2": 6.7, "RPBE": 6.6}, "spread_in_decades": 0.8}, {"celsius": 1350, "log10_per_second": {"r²SCAN+rVV10": 7.1, "HSE06-D3(BJ)": 7.0, "rev-vdW-DF2": 7.6, "RPBE": 7.6}, "spread_in_decades": 0.6}, {"celsius": 1600, "log10_per_second": {"r²SCAN+rVV10": 7.9, "HSE06-D3(BJ)": 7.8, "rev-vdW-DF2": 8.4, "RPBE": 8.3}, "spread_in_decades": 0.6}]}]}, "states": {"about": "All of these are r²SCAN+rVV10's, unless a key names another method. An atom's number is its place in the cell, and a bonded neighbour is any atom within about 1.3 times the sum of the covalent radii, which at a saddle can be a mere contact. Energies count from the surface before the step, with any arriving gas far away. An imaginary wavenumber is from DFT's curvature along a direction that the optimiser's model gave, so its size is a lower limit. Stiff vibrations are the harmonic ones above 1300 cm⁻¹, of the atoms around the reacting bonds alone. A slab's gap and edges are those of the whole thin slab at its k-points, surface states and underside included, so they aren't the material's own. Those points omit Γ, so they can overstate even the slab's gap, and serve only to compare states. Where a molecule has no bound empty level, its LUMO is a state of its box. The dipole is the whole cell's, and is positive where its positive end is on top.", "in_order": [{"state": "the surface before the step", "is": "a minimum", "lengths_Å": {"N126–H127": 1.02}, "stiff_vibrations_per_cm": [1553, 3384, 3486], "bonded_neighbours_Å": {"N126": "H128 1.02, H127 1.02, Al6 2.00, Al10 2.02", "H127": "N126 1.02"}, "bader_charges_e": {"N126": -1.65, "H127": 0.41}, "gap_eV": {"r²SCAN+rVV10": 4.24, "HSE06-D3(BJ)": 5.02}, "band_edges_from_the_vacuum_eV": {"r²SCAN+rVV10": {"highest_filled": -7.56, "lowest_empty": -3.32}, "HSE06-D3(BJ)": {"highest_filled": -8.07, "lowest_empty": -3.04}}, "dipole_e_Å": 0.08}, {"state": "the arriving gas", "is": "a molecule of InCH₃", "stiff_vibrations_per_cm": [1430, 1431, 2988, 3074, 3076], "bonded_neighbours_Å": {"In129": "C130 2.23"}, "bader_charges_e": {"In129": 0.51}, "homo_lumo_gap_eV": {"r²SCAN+rVV10": 2.76, "HSE06-D3(BJ)": 3.22}}, {"state": "the adsorbed complex", "is": "a minimum off the path, the lowest that was found with the gas whole, which may lie at another site", "energy_eV": -2.56, "lengths_Å": {"In129–Al5": 2.65, "In129–H120": 2.21}, "stiff_vibrations_per_cm": [1446, 1449, 1555, 3041, 3135, 3135, 3371, 3506], "bonded_neighbours_Å": {"Al5": "N18 1.88, N15 1.90, N19 1.90, In129 2.65", "H120": "Al7 1.65, In129 2.21", "In129": "C130 2.15, H120 2.21, Al5 2.65, Al3 3.34"}, "bader_charges_e": {"Al5": 2.35, "H120": -0.72, "In129": 0.41, "sum over the atoms from the gas": 0.07}, "gap_eV": {"r²SCAN+rVV10": 3.29, "HSE06-D3(BJ)": 3.89}, "dipole_e_Å": 0.53, "other_bonds_since_the_reactants": "Al3–In129, Al5–In129 and H120–In129 formed"}, {"state": "the path's start", "is": "a minimum", "energy_eV": -0.54, "lengths_Å": {"In129–N126": 2.19, "In129–H127": 2.71, "N126–H127": 1.02}, "other_bonds_since_the_reactants": "H121–In129 and H123–In129 formed, and Al6–N126 parted"}, {"state": "saddle 1", "is": "a saddle", "energy_eV": 0.39, "lengths_Å": {"In129–N126": 2.09, "In129–H127": 2.77, "N126–H127": 1.33}, "angles_deg": {"H127–N126–In129": 106, "N126–H127–In129": 47}, "imaginary_wavenumber_per_cm": 1284, "stiff_vibrations_per_cm": [1324, 1451, 1456, 3055, 3157, 3159, 3481], "bonded_neighbours_Å": {"N126": "H128 1.02, H127 1.33, Al10 1.87, In129 2.09", "H127": "N126 1.33, Al6 1.98", "In129": "H123 1.94, H121 1.94, N126 2.09, C130 2.13"}, "bader_charges_e": {"N126": -1.53, "H127": -0.07, "In129": 1.37, "sum over the atoms from the gas": 1.11}, "gap_eV": {"r²SCAN+rVV10": 1.15, "HSE06-D3(BJ)": 1.63}, "dipole_e_Å": 0.54, "other_bonds_since_the_reactants": "Al6–H127, H121–In129 and H123–In129 formed, and Al6–N126 parted"}, {"state": "intermediate 1", "is": "a minimum", "energy_eV": -1.49, "lengths_Å": {"In129–N126": 2.01, "In129–H127": 3.83, "N126–H127": 3.18}, "other_bonds_since_the_reactants": "Al6–H127, H121–In129 and H123–In129 formed, and Al6–N126 parted"}, {"state": "saddle 2", "is": "a saddle", "energy_eV": -1.29, "lengths_Å": {"In129–N126": 1.98, "In129–H127": 2.83, "N126–H127": 3.0}, "angles_deg": {"H127–N126–In129": 66, "N126–H127–In129": 40}, "imaginary_wavenumber_per_cm": 41, "stiff_vibrations_per_cm": [1451, 1454, 1786, 3054, 3153, 3160, 3541], "bonded_neighbours_Å": {"N126": "H128 1.01, Al10 1.80, In129 1.98", "H127": "Al6 1.61", "In129": "H121 1.93, N126 1.98, C130 2.12"}, "bader_charges_e": {"N126": -1.65, "H127": -0.76, "In129": 1.39, "sum over the atoms from the gas": 1.15}, "gap_eV": {"r²SCAN+rVV10": 3.36, "HSE06-D3(BJ)": 4.21}, "dipole_e_Å": 0.55, "other_bonds_since_the_reactants": "Al6–H127 and H121–In129 formed, and Al6–N126 parted"}, {"state": "the path's end", "is": "a minimum", "energy_eV": -1.53, "lengths_Å": {"In129–N126": 2.01, "In129–H127": 2.02, "N126–H127": 2.99}, "stiff_vibrations_per_cm": [1451, 1454, 1681, 3060, 3157, 3159, 3552], "bonded_neighbours_Å": {"N126": "H128 1.01, Al10 1.79, In129 2.01", "H127": "Al6 1.66, In129 2.02", "In129": "N126 2.01, H121 2.02, H127 2.02, C130 2.12"}, "bader_charges_e": {"N126": -1.68, "H127": -0.7, "In129": 1.4, "sum over the atoms from the gas": 1.14}, "gap_eV": {"r²SCAN+rVV10": 3.1, "HSE06-D3(BJ)": 3.96}, "dipole_e_Å": 0.44, "other_bonds_since_the_reactants": "Al6–H127 and H121–In129 formed, and Al6–N126 parted"}]}, "structures": {"about": "Positions in Å of the reacting groups and the atoms that hold them, with the vacuum along +z. The slab is periodic in its plane, so two bonded atoms may be printed a cell apart. The minima and saddles are r²SCAN+rVV10's.", "the path's start": "Al6 3.57 3.05 16.16; Al10 3.57 6.20 16.06; H121 6.27 4.77 17.69; H123 6.29 7.66 17.69; N126 3.68 6.23 17.97; H127 3.17 5.44 18.36; H128 3.20 7.06 18.32; In129 5.73 6.23 18.74; C130 6.29 6.20 20.79; H131 7.37 6.23 20.85; H132 5.86 7.07 21.29; H133 5.91 5.29 21.25", "saddle 1": "Al6 3.57 3.15 16.33; Al10 3.57 6.18 16.08; H121 6.35 4.80 17.68; H123 6.24 7.59 17.70; N126 3.68 5.80 17.92; H127 3.58 4.48 17.79; H128 2.89 6.08 18.50; In129 5.54 6.16 18.81; C130 6.47 6.21 20.72; H131 7.54 6.23 20.56; H132 6.15 7.10 21.26; H133 6.19 5.32 21.27", "saddle 2": "Al6 3.60 3.12 16.16; Al10 3.56 6.21 16.11; H121 6.28 4.65 17.66; H123 6.30 7.58 17.75; N126 3.51 6.06 17.90; H127 3.80 3.08 17.76; H128 2.83 6.57 18.45; In129 5.02 5.33 18.95; C130 6.03 4.83 20.74; H131 7.08 5.09 20.61; H132 5.61 5.37 21.59; H133 5.94 3.76 20.90", "the path's end": "Al6 3.58 3.12 16.05; Al10 3.58 6.22 16.14; H121 6.22 4.49 17.70; H123 6.42 7.81 17.75; N126 3.68 6.06 17.92; H127 3.75 3.08 17.70; H128 3.30 6.77 18.53; In129 4.56 4.52 18.86; C130 5.11 3.56 20.66; H131 6.18 3.69 20.83; H132 4.56 3.98 21.50; H133 4.89 2.50 20.56"}, "notes_on_the_results": {"doubts": ["As relaxed, the surface differs from the surface as it was built and described: it has gained 1 Al–N bond.", "The path's start lies 2.02 eV above the adsorbed complex. No path up to it was converged, so a higher saddle may lie there. Or a much easier way may start from that complex.", "A lower electronic state turned up at the path's start, and was relaxed there. The path itself was followed in a higher one.", "Another proposed path, which might be lower, came to nothing in DFT. A fragment took another site first."]}, "run_times": ["relaxations with the learned potential PET-MAD and D3(BJ) (128 atoms): 161 s on 8 vCPUs (AMD EPYC).", "search for the step's paths with the learned potential PET-MAD and D3(BJ) (133 atoms): 6,521 s on 16 vCPUs (AMD EPYC).", "r²SCAN+rVV10 relaxation in our DFT code, with the learned potential PET-MAD choosing the steps, 6 runs (128 to 133 atoms): 108 to 298 s each on 16 vCPUs (AMD EPYC, Intel Xeon).", "r²SCAN+rVV10 single point in our DFT code, with a search for lower electronic states, 11 runs (128 to 133 atoms): 122 to 932 s each on 16 vCPUs (AMD EPYC, AMD EPYC 9755, Intel Xeon, Intel Xeon 6975P-C).", "r²SCAN+rVV10 relaxation of a molecule in our DFT code, with the learned potential PET-MAD choosing the steps (5 atoms): 23 s on 8 vCPUs (AMD EPYC).", "r²SCAN+rVV10 single point of a molecule in our DFT code, with a search for lower electronic states (5 atoms): 34 s on 8 vCPUs (AMD EPYC).", "r²SCAN+rVV10 search for saddles and their ends in our DFT code, with the learned potential PET-MAD choosing the steps (133 atoms): 4,720 s on 16 vCPUs (Intel Xeon).", "rev-vdW-DF2 single point of a molecule in our DFT code, with a search for lower electronic states (5 atoms): 37 s on 8 vCPUs (Intel Xeon).", "RPBE single point of a molecule in our DFT code, with a search for lower electronic states (5 atoms): 22 s on 8 vCPUs (Intel Xeon).", "HSE06-D3(BJ) single point of a molecule in our DFT code, with a search for lower electronic states (5 atoms): 44 s on 8 vCPUs (Intel Xeon).", "rev-vdW-DF2 single point in our DFT code, with a search for lower electronic states (128 atoms): 96 s on 16 vCPUs (Intel Xeon 6975P-C).", "RPBE single point in our DFT code, with a search for lower electronic states (128 atoms): 90 s on 16 vCPUs (Intel Xeon).", "HSE06-D3(BJ) single point in our DFT code, with a search for lower electronic states (128 atoms): 388 s on 16 vCPUs (AMD EPYC).", "rev-vdW-DF2 single points on 4 structures in our DFT code, with a search for lower electronic states (133 atoms): 1,208 s on 16 vCPUs (Intel Xeon).", "RPBE single points on 4 structures in our DFT code, with a search for lower electronic states (133 atoms): 311 s on 16 vCPUs (AMD EPYC).", "HSE06-D3(BJ) single points on 4 structures in our DFT code, with a search for lower electronic states (133 atoms): 92 s on one H100.", "r²SCAN+rVV10 force constants by finite differences in our DFT code, 5 runs (128 to 133 atoms): 318 to 1,155 s each on 16 vCPUs (AMD EPYC, AMD EPYC 9755, Intel Xeon 6975P-C).", "r²SCAN+rVV10 force constants by finite differences in our DFT code (5 atoms): 134 s on 8 vCPUs (Intel Xeon)."]}